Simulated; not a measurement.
{"formula": "Mo2O2(PO4)(P2O7)", "space_group": "P-1", "property": "Bader charges", "method": {"name": "r²SCAN+U (U = 2.7 eV on Mo), with Bader's analysis of the density", "program": "our DFT code", "known_error": "In our tests on over 100 crystals, our DFT code's and VASP's mean charges of an element differed by 0.01 e in the median, and by about 0.3 e at most, in perchlorates, where our DFT code's match a calculation with all the electrons."}, "notes": ["Sites are numbered by element in the order of the structure's list, and are given only where an element's atoms differ by 0.05 e or more.", "A Bader charge is not an oxidation state: in a salt it's usually smaller, and in an alloy it also counts how the atoms share the space.", "Our own script averages the atoms' charges, and gives any maximum of the density on a bond between two like atoms of a non-metal or metalloid to those atoms.", "The remaining notes are on the crystal's structure and ground state.", "The gap in r²SCAN+U may be too narrow, but a U on Mo or W can also open a gap in a crystal that is really a metal.", "r²SCAN+U can choose the wrong magnetic order, or give one to a crystal that really has none.", "A U can give moments to a compound with one d electron that really has none, as it does the metal SrVO₃, and VO₂, whose ions really pair."], "caution": "The crystal's structure or ground state is in some doubt; see the notes after the results.", "values": {"mean_charges_e": {"Mo": 2.85, "P": 3.91, "O": -1.34}, "charges_of_unlike_sites_e": {"Mo1": 2.99, "Mo2": 2.71, "O1": -1.46, "O2": -1.5, "O3": -1.39, "O4": -0.67, "O5": -1.37, "O6": -1.47, "O7": -1.46, "O8": -1.42, "O9": -1.49, "O10": -1.59, "O11": -0.74, "O12": -1.46, "O13": -1.39}, "mean_basin_volumes_Å3": {"Mo": 9.3, "P": 2.8, "O": 16.2}}, "structure": {"cell": {"a": 6.343, "b": 6.905, "c": 12.435, "alpha": 81.47, "beta": 87.13, "gamma": 76.01}, "sites": [["Mo", "2i", 0.1939, 0.1721, 0.128], ["Mo", "2i", 0.2411, 0.1864, 0.6212], ["P", "2i", 0.1345, 0.3778, 0.3543], ["P", "2i", 0.2621, 0.9914, 0.8786], ["P", "2i", 0.2769, 0.7446, 0.3141], ["O", "2i", 0.0787, 0.8109, 0.3856], ["O", "2i", 0.0949, 0.5038, 0.6383], ["O", "2i", 0.105, 0.8526, 0.8756], ["O", "2i", 0.1413, 0.4178, 0.0832], ["O", "2i", 0.1614, 0.2131, 0.2783], ["O", "2i", 0.2193, 0.1679, 0.7892], ["O", "2i", 0.2413, 0.2767, 0.46], ["O", "2i", 0.2365, 0.0669, 0.9895], ["O", "2i", 0.2696, 0.8669, 0.2021], ["O", "2i", 0.282, 0.5195, 0.2936], ["O", "2i", 0.3296, 0.9389, 0.6251], ["O", "2i", 0.479, 0.7299, 0.377], ["O", "2i", 0.4925, 0.8546, 0.8717]], "relaxed_in": "r²SCAN+U (U = 2.7 eV on Mo)", "starting_structure": "a calculated one from the Alexandria database"}, "ground_state": {"method": "r²SCAN+U", "program": "our DFT code", "energy_above_hull_meV_per_atom": 0, "magnetic_order": "ferromagnetic", "kind_of_order_is_decided_in_this_method": false}, "notes_on_the_results": {"notes": ["The basins leave out 9% of the cell, where the density is under 0.001 electrons per bohr³.", "The remaining notes are on the crystal's structure and ground state.", "The magnetic order is undecided, since the lowest states are too close to rank with confidence.", "The gap depends on the order: in r²SCAN+U and on the same k-points, another state, with opposed spins and no net moment, has a gap that is 0.15 eV wider."]}, "run_times": {"this_property": ["Our DFT code, r²SCAN+U single point with Bader charges (36 atoms, 90 k-points, spin-polarised): 1.9 min on 16 vCPUs (AMD EPYC)."]}}